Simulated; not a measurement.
{"material": "amorphous Ta₆₉Hf₃₁ oxide", "family": "optical oxide films and glasses", "design": {"base": "Ta", "second": "Hf", "second_percent": 31, "third": null, "third_percent": 0, "fourth": null, "fourth_percent": 0}, "nominal_atomic_percent": {"Hf": 9.27, "O": 70.1, "Ta": 20.63}, "method": "One cell of this glass, which learned potentials quenched from the melt and DFT then relaxed. One cell's values scatter about the glass's. Springs kept the hot anions from pairing. So fast a quench leaves more disorder than a real glass has, and the composition may really crystallise or unmix. VASP then calculated the cells in r²SCAN+rVV10 at one k-point, without spin. A cell counts as relaxed if no force is over 0.15 eV/Å. A learned potential proposes how the ions follow a strain or a field, and directions in which it slides are pinned. That can leave one cell's modulus a fifth too high. The moduli are Voigt's averages, an upper bound. Neighbours are counted within 1.32 times the cation's usual distance to its three nearest anions, and their means are over the cations. The mean bond length averages each kind of bond's median. The formation energy is from the elements' crystals and molecules, whose runs had their own cutoff and k-meshes, with no correction. The electrons' responses are plain r²SCAN's. The spectrum is of independent electrons on a finer mesh, with the empty bands raised by HSE06's shift. Tauc's line is fitted where α is 30,000 to 200,000 per cm, and no gap is given where it ends well below the cells' lowest transitions. The index is at 633 nm, from ε∞ in a finite field, with that spectrum's dispersion.", "check_against_measurements": {"summary": "Against measurements on dense films and bulk glasses of oxides and oxynitrides, this method's mean error, and its root-mean-square error in a change, were: density 1% low and 5% (45 cases); Young's modulus 18% low and 21% (29 cases); index 1% high and 3% (34 cases); dielectric constant κ 3% low and 37% (76 cases); Tauc gap 13% low and 23% (31 cases, and 1 with no value). Over amorphous materials of all sorts, they were 1% high and 2% for 50 bond lengths, and 1% high and 13% for 53 coordination numbers. No formation energy or thermal conductivity was compared.", "properties": {"density": {"bar": "met", "least_change_taken_as_resolved": "12%"}, "Young's modulus": {"bar": "missed, with an error in a change of 21% (23% among films), against a bar of 11% and 64% for predicting no change", "least_change_taken_as_resolved": "26%"}, "refractive index": {"bar": "missed, with an error in a change of 4.1% among films, against a bar of 3.5% and 19% for predicting no change", "least_change_taken_as_resolved": "7%"}, "dielectric constant κ": {"bar": "missed, with an error in a change of 37% (45% among films), against a bar of 15% and 90% for predicting no change", "least_change_taken_as_resolved": "57%"}, "Tauc gap": {"bar": "missed, with an error in a change of 23%, against a bar of 9% and 39% for predicting no change", "least_change_taken_as_resolved": "26%"}, "mean bond length": {"bar": "missed, with an error in a change of 2.7% among films, against a bar of 2% and 22% for predicting no change", "least_change_taken_as_resolved": "4%"}, "mean coordination number": {"bar": "missed, with an error in a change of 13% (15% among films), against a bar of 10% and 69% for predicting no change", "least_change_taken_as_resolved": "17%"}}}, "atoms_in_the_cell": {"Hf": 9, "O": 68, "Ta": 20}, "density_g_per_cm3": 8.357, "youngs_modulus_gpa": 91.552, "mean_coordination": 5.931, "mean_bond_length_angstrom": 2.017, "formation_energy_ev_per_atom": -3.227, "bulk_modulus_gpa": 63.92, "shear_modulus_gpa": 36.293, "failures": [], "structure_from_the_learned_potential": {"cubic_cell_side_angstrom": 10.846, "positions_angstrom": {"Hf": [[4.777, 9.25, 7.954], [10.073, 6.338, 9.69], [5.51, 8.007, 1.889], [8.899, 2.023, 0.976], [0.023, 4.128, 6.652], [5.181, 0.597, 0.334], [2.939, 7.402, 10.2], [0.082, 2.216, 3.385], [10.784, 5.221, 2.059]], "O": [[9.063, 1.304, 7.381], [2.77, 6.03, 4.847], [10.787, 0.315, 4.166], [2.762, 8.845, 8.715], [4.11, 3.273, 5.058], [1.583, 8.333, 6.323], [6.822, 8.901, 3.811], [4.246, 2.219, 7.507], [9.493, 6.126, 3.404], [10.601, 9.817, 6.916], [8.478, 10.723, 5.287], [8.048, 5.774, 9.52], [6.506, 9.654, 1.016], [0.78, 7.093, 1.952], [5.177, 3.286, 2.468], [2.83, 4.396, 2.447], [4.339, 2.884, 10.841], [1.339, 0.859, 6.535], [6.045, 10.285, 6.67], [5.885, 4.827, 10.126], [7.092, 6.285, 6.873], [0.426, 5.016, 10.83], [1.542, 1.15, 2.107], [8.86, 4.29, 6.882], [10.378, 3.255, 1.672], [0.08, 6.022, 5.863], [4.33, 8.23, 6.193], [5.448, 10.039, 9.691], [3.036, 5.497, 10.839], [9.143, 8.477, 10.629], [8.012, 0.011, 9.64], [4.557, 7.198, 8.855], [6.881, 1.513, 1.371], [9.773, 7.5, 8.048], [4.376, 7.778, 3.499], [9.061, 8.091, 5.288], [6.755, 2.844, 7.563], [0.677, 4.207, 3.773], [1.333, 9.69, 1.033], [6.849, 8.333, 8.451], [2.319, 9.416, 3.9], [7.598, 4.021, 1.6], [8.679, 2.785, 9.931], [1.47, 2.541, 10.691], [2.117, 2.026, 4.211], [3.163, 4.028, 8.806], [5.378, 5.83, 1.571], [7.306, 6.955, 2.232], [3.215, 0.452, 10.704], [7.015, 3.956, 4.62], [3.39, 10.734, 7.296], [10.218, 0.655, 0.627], [0.489, 5.401, 8.376], [8.754, 2.063, 3.085], [0.919, 10.776, 9.22], [0.788, 7.627, 10.224], [5.996, 1.716, 9.552], [4.292, 0.136, 2.218], [1.933, 3.574, 6.152], [6.3, 1.205, 4.174], [3.914, 0.509, 4.903], [10.344, 2.506, 5.408], [9.588, 8.87, 2.471], [9.236, 6.02, 0.82], [3.893, 8.227, 0.762], [5.461, 4.828, 7.697], [6.501, 7.348, 10.714], [0.456, 2.949, 8.266]], "Ta": [[6.828, 2.679, 3.074], [10.842, 8.48, 0.998], [2.635, 4.196, 4.393], [3.115, 1.756, 6.097], [7.327, 5.619, 0.662], [6.31, 6.391, 8.685], [1.408, 3.978, 9.482], [4.954, 3.299, 8.903], [7.862, 1.684, 8.721], [1.37, 0.681, 0.135], [7.106, 4.415, 6.441], [6.731, 10.424, 4.974], [4.192, 4.421, 1.138], [1.637, 10.022, 7.676], [10.207, 0.618, 5.906], [8.578, 7.72, 3.481], [3.139, 7.906, 4.871], [7.353, 9.142, 10.177], [10.52, 7.723, 6.419], [2.829, 0.283, 3.307]]}}, "structure_relaxed_by_dft": {"cubic_cell_side_angstrom": 10.785, "positions_angstrom": {"Hf": [[4.777, 9.23, 7.918], [10.037, 6.399, 9.716], [5.476, 7.952, 1.904], [8.824, 1.918, 0.946], [0.051, 4.097, 6.592], [5.138, 0.602, 0.341], [2.927, 7.366, 10.114], [0.065, 2.203, 3.328], [10.746, 5.206, 2.069]], "O": [[9.014, 1.22, 7.332], [2.81, 5.931, 4.872], [0.02, 0.272, 4.08], [2.805, 8.863, 8.715], [4.128, 3.169, 4.986], [1.613, 8.236, 6.419], [6.725, 8.817, 3.812], [4.277, 2.173, 7.401], [9.448, 6.101, 3.405], [10.543, 9.738, 6.842], [8.396, 10.685, 5.158], [8.028, 5.765, 9.455], [6.489, 9.592, 1.057], [0.73, 7.139, 1.976], [5.077, 3.245, 2.431], [2.726, 4.41, 2.385], [4.332, 2.848, 10.739], [1.31, 0.838, 6.525], [6.057, 10.353, 6.715], [5.867, 4.794, 10.025], [7.087, 6.295, 6.785], [0.461, 5.068, 0.025], [1.573, 1.324, 2.045], [8.831, 4.268, 6.776], [10.244, 3.253, 1.647], [0.115, 5.989, 5.82], [4.398, 8.221, 6.153], [5.454, 9.976, 9.672], [2.986, 5.421, 10.675], [9.13, 8.418, 10.619], [8.015, 0.07, 9.739], [4.552, 7.169, 8.796], [6.806, 1.488, 1.35], [9.678, 7.474, 8.036], [4.304, 7.707, 3.476], [8.994, 8.05, 5.288], [6.749, 2.883, 7.536], [0.67, 4.154, 3.776], [1.483, 9.759, 1.286], [6.845, 8.325, 8.398], [2.196, 9.242, 3.961], [7.506, 3.961, 1.579], [8.668, 2.776, 9.879], [1.417, 2.565, 10.596], [2.11, 1.942, 4.182], [3.169, 3.982, 8.672], [5.306, 5.791, 1.525], [7.251, 6.883, 2.222], [3.195, 0.47, 10.559], [6.957, 3.974, 4.531], [3.37, 10.678, 7.248], [10.18, 0.52, 0.735], [0.535, 5.469, 8.351], [8.672, 2.014, 3.057], [0.847, 10.657, 9.223], [0.815, 7.725, 10.232], [5.974, 1.678, 9.459], [4.168, 0.057, 2.17], [1.947, 3.49, 6.093], [6.216, 1.193, 4.127], [3.844, 0.365, 4.805], [10.275, 2.458, 5.363], [9.51, 8.856, 2.504], [9.173, 5.931, 0.832], [3.882, 8.161, 0.74], [5.436, 4.845, 7.6], [6.481, 7.31, 10.649], [0.437, 3.01, 8.231]], "Ta": [[6.764, 2.676, 3.046], [0.054, 8.607, 1.075], [2.657, 4.114, 4.352], [3.113, 1.656, 6.029], [7.281, 5.567, 0.641], [6.306, 6.38, 8.61], [1.44, 4.059, 9.432], [4.949, 3.281, 8.796], [7.832, 1.671, 8.675], [1.381, 0.72, 0.126], [7.07, 4.429, 6.359], [6.62, 10.364, 4.958], [4.131, 4.375, 1.112], [1.61, 9.961, 7.651], [10.126, 0.58, 5.815], [8.497, 7.681, 3.487], [3.128, 7.818, 4.9], [7.33, 9.099, 10.155], [10.452, 7.669, 6.417], [2.669, 0.169, 3.232]]}}, "run_times": ["melt and quench on the learned potential PET-MAD-S 1.6 (with VASP's single points, to correct its pressure), 6 runs (97 atoms): 4,912 to 7,134 s each on 4 vCPUs (AMD EPYC, Intel Xeon).", "r²SCAN+rVV10 relaxation in VASP, 6 runs (97 atoms): 386 to 2,500 s each on 16 vCPUs (AMD EPYC, Intel Xeon).", "r²SCAN response to a field in VASP, 4 runs (97 atoms): 1,251 to 3,382 s each on 16 vCPUs (AMD EPYC, Intel Xeon).", "r²SCAN+rVV10 force constants in VASP, 4 runs (97 atoms): 611 to 1,064 s each on 16 vCPUs (AMD EPYC, Intel Xeon).", "r²SCAN+rVV10 elastic constants in VASP, 6 runs (97 atoms): 886 to 1,216 s each on 16 vCPUs (AMD EPYC, Intel Xeon).", "HSE06 levels in VASP, 4 runs (97 atoms): 233 to 316 s each on 16 vCPUs (AMD EPYC).", "r²SCAN optical spectrum in VASP, 4 runs (97 atoms): 556 to 943 s each on 16 vCPUs (AMD EPYC, Intel Xeon).", "r²SCAN response to a field in VASP (again, by damped steps, as the Born charges had missed their sum rule), 2 runs (97 atoms): 3,690 to 4,191 s each on 16 vCPUs (AMD EPYC)."]}